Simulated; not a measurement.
{"material": "amorphous Hf₈₀Lu₁₂Ti₈ oxide", "nominal_atomic_percent": {"Hf": 27.21, "Lu": 4.08, "O": 65.99, "Ti": 2.72}, "how_its_cells_were_made": "The learned potential PET-MAD-S 1.6 cooled 6 melts of about 100 atoms (starting temperature 4100 to 4500 K) at 91 to 290 K/ps, with its pressure corrected to DFT's, to 45% of their starting temperature, and then to 300 K in a few ps. VASP, in r²SCAN+rVV10 without spin, then relaxed each glass's atoms and volume at 0 K. Springs kept the hot anions from pairing. So fast a quench leaves more disorder than a real glass has, and the composition may really crystallise or unmix.", "cell": "Number 3 of 5. One cell's values scatter about the glass's.", "atoms_in_the_cell": {"Hf": 28, "Lu": 4, "O": 66, "Ti": 2}, "structure": {"method": "A learned potential's quench, last relaxed in r²SCAN+rVV10 by our DFT code.", "cubic_cell_side_angstrom": 10.608, "positions_angstrom": {"Hf": [[1.46, 8.61, 10.15], [7.44, 1.86, 10.32], [0.24, 5.27, 4.55], [8.49, 9.46, 8.59], [5.96, 0.81, 7.07], [5.19, 8.25, 5.91], [1.04, 1.1, 9.71], [4.47, 1.7, 4.24], [7.68, 3.09, 3.2], [10.15, 9.52, 5.27], [10.27, 6.88, 7.89], [8.07, 4.17, 6.48], [0.51, 2.13, 4.61], [9.36, 4.37, 9.86], [7.23, 10.15, 4.21], [7.64, 6.71, 4.42], [1.21, 3.52, 1.27], [9.2, 1.46, 7.29], [2.45, 7.1, 6.54], [1.33, 3.97, 7.45], [4.94, 9.11, 9.11], [9.35, 0.04, 1.83], [2.26, 0.53, 2.33], [1.43, 7.84, 2.81], [4.35, 3.13, 0.93], [3.47, 5.43, 3.51], [4.43, 8.81, 1.77], [6.5, 5.42, 1.05]], "Lu": [[4.79, 4.4, 6.3], [2.65, 0.4, 6.87], [3.48, 5.96, 9.55], [6.85, 6.47, 8.31]], "O": [[2.44, 1.11, 4.56], [0.52, 8.25, 6.44], [4.47, 2.08, 6.32], [0.06, 2.76, 10.38], [9.69, 3.53, 3.95], [5.46, 9.83, 0.33], [6.11, 7.53, 1.47], [2.41, 9.28, 1.45], [0.79, 5.75, 6.52], [3.11, 4.94, 7.58], [1.82, 7.26, 8.57], [8.77, 5.37, 8.11], [0.32, 0.7, 6.06], [6.17, 3.52, 2.0], [6.56, 6.69, 6.12], [9.11, 5.8, 5.48], [6.93, 8.38, 9.56], [7.23, 10.04, 2.3], [2.02, 10.09, 8.91], [5.51, 2.13, 10.31], [4.08, 6.34, 5.39], [8.56, 10.26, 6.49], [8.54, 7.8, 7.52], [8.6, 8.52, 4.49], [1.54, 3.67, 5.32], [3.55, 2.28, 2.5], [4.54, 7.36, 7.91], [2.42, 1.62, 0.53], [8.36, 6.3, 0.01], [8.63, 2.75, 8.81], [6.43, 4.41, 7.56], [6.18, 9.28, 7.36], [10.03, 3.2, 6.6], [3.63, 8.01, 10.38], [5.54, 5.64, 9.91], [7.93, 5.78, 2.57], [1.74, 2.08, 8.02], [8.45, 1.85, 1.61], [4.34, 3.78, 4.33], [4.16, 10.46, 2.92], [3.22, 8.93, 6.14], [7.62, 3.91, 0.13], [10.0, 0.34, 8.71], [4.49, 5.17, 1.78], [7.05, 4.42, 4.73], [10.28, 6.75, 3.23], [7.32, 0.67, 8.56], [4.39, 0.22, 8.21], [0.41, 10.46, 0.68], [6.54, 1.6, 3.85], [1.7, 4.73, 2.87], [10.27, 4.85, 1.1], [5.47, 10.48, 5.32], [0.77, 9.6, 3.53], [8.99, 8.47, 1.54], [7.5, 2.16, 6.34], [8.25, 10.42, 0.04], [2.77, 4.2, 0.13], [10.17, 8.35, 9.35], [0.5, 5.04, 8.92], [0.72, 1.9, 2.59], [0.76, 7.27, 0.98], [3.43, 7.36, 2.76], [1.81, 6.69, 4.51], [6.13, 8.27, 4.11], [9.17, 0.45, 3.91]], "Ti": [[7.26, 8.83, 0.79], [9.53, 6.6, 1.44]]}}, "density": {"method": "The volume that VASP's r²SCAN+rVV10 gave after the learned potential's quench.", "known_error": "It was 4% from the measured density (root mean square) in 45 oxide glasses and dense films.", "g_per_cm3": 9.53}, "thermal_conductivity": {"method": "Calculated by the harmonic theory of Allen and Feldman, in r²SCAN+rVV10 without spin, by our plane-wave PAW DFT code. That relaxed the cell's atoms again at its volume, to 0.003 eV/Å, and found its force constants by perturbation theory, at 500 eV and Γ. They were interpolated to 4×4×4 wavevectors, with the long-ranged forces of the Born charges. A mode's diffusivity sums its couplings to the others by the heat flux, and we gave that sum's delta function a Gaussian's standard deviation of 1.1 meV, which is four spacings of the lower half of the modes. The modes have Bose–Einstein statistics, and the structure is frozen at every temperature. Anharmonicity, the long free paths of sound waves, any electrons' heat and a film's interfaces are left out.", "known_error": "It usually reads low, and it failed its check on films. For about 55 bulk oxide glasses at room temperature, it gave a median 0.8 of the measured value, and 0.65 to 1.1 for eight in ten. About a quarter of those were measured as diffusivities, which we multiplied by our own heat capacities. For 19 oxide and nitride films the median was 0.8 too, but that range was 0.5 to 1.6, and it predicted the changes between one laboratory's films no better than assuming none. In–Zn and In–Ga–Zn oxides read 0.45 to 0.75, and no oxide of Hf or Zr could be checked. Other temperatures are nearly unchecked, and the cold values can be much lower still, as Si₃N₄'s was at 100 K.", "at_300_k_w_per_m_k": 0.828, "along_x_y_and_z_at_300_k_w_per_m_k": [0.835, 0.843, 0.806], "by_temperature_w_per_m_k": {"100 K": 0.401, "150 K": 0.556, "200 K": 0.677, "250 K": 0.765, "300 K": 0.828, "400 K": 0.906, "500 K": 0.95, "600 K": 0.976}}, "dielectric_response": {"method": "Perturbation theory in r²SCAN+rVV10 by our DFT code, on a shifted 2×2×2 mesh, with the ions' part from the harmonic modes at Γ. One soft mode can dominate that part in a cell.", "known_error": "These weren't themselves checked against measurements. In 356 oxide cells both constants were a median 2% above those of a method in VASP, whose static constant erred by about 25% against measured oxides. That one was 1.6 to 1.8 times too high for five of nine films with much La or Zr, and only 0.4 to 0.6 of the four highest measured constants, those of Nb₂O₅, SrTa₂O₆, LaLuO₃ and a bismuth borate.", "electronic_dielectric_constant": 4.54, "static_dielectric_constant": 21.9, "mean_born_charges_e": {"Hf": 4.98, "Lu": 3.98, "O": -2.51, "Ti": 5.21}}, "notes_on_the_results": {"remarks": ["1 of the 6 melts showed Bragg peaks at first, and ended amorphous only when cooled again, faster.", "One melt gave no relaxation. The relaxation stalled."]}, "run_times": ["r²SCAN+rVV10 relaxation, perturbation theory with a field and Allen–Feldman sums in our DFT code (100 atoms): 817 s on 16 vCPUs (AMD EPYC)."]}